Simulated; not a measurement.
{"formula": "Y4Bi2S9", "space_group": "P-3c1", "property": "orbital make-up of the electronic states", "method": {"name": "r²SCAN+rVV10, with Löwdin's projections of the states", "program": "our DFT code", "known_error": "In our tests on 61 crystals, our DFT code and VASP agreed within 0.05 eV on a centre and 1 point on a share nine times in ten, but another choice of orbitals often changes a share by 10 to 60% of itself, and typically moves a centre by 0.1 eV, or by 0.3 for an early metal's d and 0.7 for a metal's p."}, "notes": ["Our DFT code projects the states on free atoms' orbitals, made orthogonal by Löwdin's method, and our own script averages over energy, so counts and shares are approximate.", "A shell's centre is the mean energy of the middle 80% of its filled states, over all its element's atoms, and its marks are the means around their 10% and 90% points. Its count includes its share of the bonds, so a formally empty shell has one too.", "Energies are from the valence-band top, and states are counted down to −17 eV. A shell may have gaps between its marks, so its centre is a mean and needn't be a level. Weight in a distant band can pull a mark far out, and the centre too.", "The shares of the highest filled and the lowest empty state are means over any states that are degenerate with them. Those within 0.3 eV can differ, since a flatter band nearby can outweigh that state.", "The rest of the states lies in shells that aren't named, such as most elements' outer s, or in no orbital, as between the atoms. Most metals' empty p shells aren't projected on, so their neighbours' counts and shares take in part of that weight.", "The d shell of Y is wide enough to take in part of the neighbours' states, so its weight in the filled states can be too high.", "These states are calculated without spin–orbit coupling, which would split Bi 6p.", "The remaining notes are on the crystal's structure and ground state.", "Without spin–orbit coupling, the gap in r²SCAN+rVV10 of a compound of Pb, Bi or Po can be far wider than the real one, as it is in PbTe and Bi₂Te₃.", "With spin–orbit coupling a gap in r²SCAN+rVV10 is usually too narrow, so it needn't be nearer the real one than the gap without."], "structure": {"cell": {"a": 6.946, "c": 18.484}, "sites": [["Y", "4d", "1/3", "2/3", 0.017], ["Y", "4d", "1/3", "2/3", 0.3157], ["Bi", "4c", 0, 0, 0.1479], ["S", "6f", 0.3064, 0, 0.25], ["S", "12g", 0.0303, 0.3755, 0.9162]], "relaxed_in": "r²SCAN+rVV10", "starting_structure": "a calculated one from the Alexandria database"}, "values": {"filled_shells": {"Y 4d": {"electrons_per_atom": 1.7, "centre_eV": null, "lower_mark_eV": null, "upper_mark_eV": -1.2}, "Bi 6s": {"electrons_per_atom": 2.0, "centre_eV": -9.82, "lower_mark_eV": -13.3, "upper_mark_eV": -2.4}, "Bi 6p": {"electrons_per_atom": 2.1, "centre_eV": null, "lower_mark_eV": null, "upper_mark_eV": -2.0}, "S 3p": {"electrons_per_atom": 4.8, "centre_eV": -2.08, "lower_mark_eV": -3.8, "upper_mark_eV": -0.8}}, "shares_within_0.3_eV_of_the_valence_band_top_percent": {"S 3p": 81, "Bi 6s": 9, "Y 4d": 6, "Bi 6p": 1, "the rest": 3}, "shares_within_0.3_eV_of_the_conduction_band_bottom_percent": {"Y 4d": 51, "Bi 6p": 30, "S 3p": 9, "the rest": 10}, "shares_of_the_highest_filled_state_percent": {"S 3p": 79, "Bi 6s": 13, "Y 4d": 4, "the rest": 4}, "shares_of_the_lowest_empty_state_percent": {"Y 4d": 63, "Bi 6p": 19, "S 3p": 8, "the rest": 10}}, "ground_state": {"method": "r²SCAN+rVV10", "program": "our DFT code", "energy_above_hull_meV_per_atom": 40, "magnetic_order": "none"}, "notes_on_the_results": {"notes": ["Part of Y 4d lies far down, among the s bands, which pull its lower mark down to −11.8 eV, and can pull its centre too, which comes out at −3.50 eV, so neither is given as a value.", "Part of Bi 6p lies far down, among the s bands, which pull its lower mark down to −12.0 eV, and can pull its centre too, which comes out at −4.42 eV, so neither is given as a value."]}, "run_times": {"this_property": ["Our DFT code, r²SCAN+rVV10 single point with density of states (30 atoms, 48 k-points, 243-point k-mesh for the density of states): 55 s on 16 vCPUs (Intel Xeon)."]}}